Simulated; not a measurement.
{"formula": "GaBr3", "space_group": "P2_1/c", "property": "refractive index and optical absorption", "method": {"name": "r²SCAN+rVV10 by independent particles, moved to HSE06's gap, without excitons, local fields, phonons or spin–orbit coupling", "program": "dft", "known_error": "In our tests on three crystals of molecules or rare-gas atoms the refractive index was 6 to 9% too high, partly because their relaxed cells are denser than the measured ones."}, "notes": ["The onsets rest on HSE06's gap, which is too narrow in such crystals, and leave out excitons, which lower a real edge and so take back much of that error, or reverse it. In our two tests, that gap lay 0.3 and 0.4 eV above the measured edge of absorption.", "The remaining notes are on the crystal's structure and ground state.", "In a crystal of molecules, the gap in r²SCAN+rVV10 was typically 35 to 45% narrower than by G₀W₀ in our tests."], "caution": "Some of these results are doubtful; see the notes after them.", "values": {"refractive_index_at_long_wavelengths": 1.88, "electronic_permittivity": 3.55, "refractive_index_at_589_nm": 1.93, "refractive_index_at_589_nm_by_polarisation": {"along b": 1.92, "at 6° from c": 1.93, "nearly perpendicular to the bc plane": 1.94}, "birefringence_at_long_wavelengths": 0.019, "birefringence_at_589_nm": 0.021, "abbe_number": 26, "onset_of_direct_absorption_at_1_per_μm_eV": 4.51, "onset_above_band_gap_eV": 0.06, "onset_of_direct_absorption_at_10_per_μm_eV": 4.75, "direct_absorption_at_589_nm_per_μm": 0, "efficiency_of_an_ideal_solar_cell_0.5_μm_thick_by_direct_absorption_percent": 0.0}, "structure": {"cell": {"a": 8.793, "b": 5.536, "c": 10.9, "beta": 107.8}, "sites": [["Ga", "4e", 0.2019, 0.0016, 0.0498], ["Br", "4e", 0.0008, 0.7271, 0.3831], ["Br", "4e", 0.3307, 0.2447, 0.4516], ["Br", "4e", 0.3318, 0.7506, 0.712]], "relaxed_in": "r²SCAN+rVV10", "starting_structure": "a measured one from the Crystallography Open Database"}, "ground_state": {"method": "r²SCAN+rVV10", "program": "dft", "energy_above_hull_meV_per_atom": 0, "magnetic_order": "none"}, "notes_on_the_results": {"notes": ["Every transition is moved up by 0.76 eV, which makes the least direct gap 4.45 eV, as in HSE06. That is also its band gap.", "The transition across r²SCAN+rVV10's least direct gap, at Γ, is allowed: its Kane energy 2|p|²/m is 1.22 eV, as a mean over polarisations. Another strong transition lies only 0.08 eV higher, and isn't counted.", "Some polarisation reaches 1 per μm at 4.47 eV, and at 4.56 eV all of them do, a spread of 0.09 eV. The first polarisation lies along b and the last at 53° from c, 90° apart.", "Up to 11 eV, the mean ε₂, smoothed by 0.1 eV, has peaks of 2.4 at 5.3 eV, 6.5 at 7.2 eV and 6.0 at 8.1 eV.", "Spin–orbit coupling, which is left out, narrows the band gap by 0.09 eV, and may move the onsets by as much.", "The remaining notes are on the crystal's structure and ground state.", "Only estimates put some other structures of this formula higher, so one may still be lower. They rest partly on a stored DFT result in the DFT code's r²SCAN+D4, shifted by a fit to the scale of the DFT code's r²SCAN+rVV10, and partly on a structure that a learned potential relaxed, and DFT didn't."]}, "run_times": {"this_property": ["HSE06 single point with band energies (16 atoms, 12 k-points, bands at 8 k-points): 27 s on 16 vCPUs (AMD EPYC).", "r²SCAN+rVV10 single point with independent-particle optics (16 atoms, 36 k-points, 18-point k-mesh for the optics, 156 bands, k·p interpolation between the k-points): 79 s on 4 vCPUs (AMD EPYC).", "r²SCAN+rVV10 single point with independent-particle optics (16 atoms, 36 k-points, 1 k-point for the optics, 42 empty bands): 38 s on 4 vCPUs (AMD EPYC).", "Together these used 15 vCPU-minutes."]}}